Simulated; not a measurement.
{"formula": "ScPt2Cu", "space_group": "P4/mmm", "property": "plasma frequency and Fermi velocity", "method": {"name": "r²SCAN", "program": "The DFT code and BoltzTraP2 26.3.1", "known_error": "In our tests on 28 metals, its plasma frequencies missed the measured ones by 13% in the median and were mostly too high, most of all in the magnets Fe and FeSn, at 1.7 and 2.6 times the measured."}, "notes": ["BoltzTraP2 interpolated the bands from 308 irreducible k-points. The sums over the Fermi surface are at 300 K, without spin–orbit coupling. The plasma frequency is Drude's, unscreened. All electrons are taken to have one mean free path λ, which isn't calculated. Correlations that make electrons heavier are left out."], "structure": {"cell": {"a": 4.022, "c": 3.724}, "sites": [["Sc", "1a", 0, 0, 0], ["Pt", "2e", 0, 0.5, 0.5], ["Cu", "1c", 0.5, 0.5, 0]], "relaxed_in": "r²SCAN", "starting_structure": "a calculated one from the Open Quantum Materials Database"}, "values": {"plasma_frequency_eV": 3.32, "rms_fermi_velocity_1e5_m_per_s": 6.35, "resistivity_times_mean_free_path_1e-16_ohm_m2": 31.5, "lowest_plasma_frequency_eV": 3.11, "highest_plasma_frequency_eV": 3.71, "resistivity_times_mean_free_path_along_best_axis_1e-16_ohm_m2": 23.2, "resistivity_times_mean_free_path_along_worst_axis_1e-16_ohm_m2": 38.4}, "ground_state": {"method": "r²SCAN", "program": "dft", "energy_above_hull_meV_per_atom": 0, "magnetic_order": "none"}, "notes_on_the_results": {"notes": ["The plasma frequency is 3.11 eV in the ab plane and 3.71 along c, with a root mean square of 3.32. On their own k-mesh, these sums have 0.16 states per eV and atom at the Fermi level.", "The resistivity times λ is 38.4 × 10⁻¹⁶ Ω m² in the ab plane and 23.2 along c, with a harmonic mean of 31.5."]}, "run_times": {"this_property": ["r²SCAN single point with band energies, 3 runs (4 atoms, 686 k-points): from 9 s (bands at 320 k-points) to 11 s (bands at 308 k-points) on 4 vCPUs (AMD EPYC), summing to 30 s.", "BoltzTraP2, band interpolation and Boltzmann transport, 2 runs (4 atoms, 4 bands): 10 s (125 irreducible k-points) and 10 s (308 irreducible k-points) on 4 vCPUs (AMD EPYC).", "Together these used 3.3 vCPU-minutes."]}}